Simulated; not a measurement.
{"formula": "CaLaAg4Si4", "space_group": "P4/mmm", "property": "orbital make-up of the electronic states", "method": {"name": "r²SCAN, with Löwdin's projections of the states", "program": "our DFT code", "known_error": "In our tests on 61 crystals, our DFT code and VASP agreed within 0.05 eV on a centre and 1 point on a share nine times in ten, but another choice of orbitals often changes a share by 10 to 60% of itself, and typically moves a centre by 0.1 eV, or by 0.3 for an early metal's d and 0.7 for a metal's p."}, "notes": ["Our DFT code projects the states on free atoms' orbitals, made orthogonal by Löwdin's method, and our own script averages over energy, so counts and shares are approximate.", "A shell's centre is the mean energy of the middle 80% of its filled states, over all its element's atoms, and its marks are the means around their 10% and 90% points. Its count includes its share of the bonds, so a formally empty shell has one too.", "Energies are from the Fermi level, and states are counted down to −12 eV, or −17 for La 5d and Si 3p. A shell may have gaps between its marks, so its centre is a mean and needn't be a level. Weight in a distant band can pull a mark far out, and the centre too.", "Densities of states are of both spins, and are converged to about 5%, except beside narrow peaks and in dips. Those at the Fermi level are averaged over about 0.1 eV, so beside a steep edge they take in its tail.", "The rest of the states lies in shells that aren't named, such as most elements' outer s, or in no orbital, as between the atoms. Most metals' empty p shells aren't projected on, so their neighbours' counts and shares take in part of that weight.", "The empty d shell of Ca is projected on for the shares, and not for the counts.", "The d shells of Ca and La are wide enough to take in part of the neighbours' states, so their weight in the filled states and at the Fermi level can be too high.", "The f shell of La is empty in the free atom, so its count is mixed in from other states, and its weight in the filled states and at the Fermi level depends much on the projection."], "structure": {"cell": {"a": 4.279, "c": 10.598}, "sites": [["Ca", "1a", 0, 0, 0], ["La", "1d", 0.5, 0.5, 0.5], ["Ag", "4i", 0, 0.5, 0.2454], ["Si", "2g", 0, 0, 0.3902], ["Si", "2h", 0.5, 0.5, 0.1083]], "relaxed_in": "r²SCAN", "starting_structure": "a calculated one, made by putting other elements into a structure from the Materials Project or the Crystallography Open Database and relaxing it with the learned potential PET-OMat"}, "values": {"filled_shells": {"La 5d": {"electrons_per_atom": 2.3, "centre_eV": -2.6, "lower_mark_eV": -7.7, "upper_mark_eV": -0.5}, "La 4f": {"electrons_per_atom": 0.2, "centre_eV": -1.9, "lower_mark_eV": -6.0, "upper_mark_eV": -0.2}, "Ag 4d": {"electrons_per_atom": 9.7, "centre_eV": -5.43, "lower_mark_eV": -6.4, "upper_mark_eV": -4.1}, "Si 3p": {"electrons_per_atom": 3.3, "centre_eV": -3.08, "lower_mark_eV": -6.7, "upper_mark_eV": -0.7}}, "states_at_the_fermi_level_per_eV_per_atom": 0.26, "mean_states_per_eV_per_atom_in_ranges_from_the_fermi_level": {"−1.5 to 0 eV": 0.41, "−0.3 to 0 eV": 0.27, "0 to 0.3 eV": 0.24, "0 to 1.5 eV": 0.23}, "shares_at_the_fermi_level_percent": {"Si 3p": 51, "La 5d": 13, "Ag 4d": 10, "Ca 3d": 7, "La 4f": 4, "the rest": 15}, "states_at_the_fermi_level_per_eV_per_atom_of_its_element": {"Ca 3d": 0.19, "La 5d": 0.35, "La 4f": 0.095, "Ag 4d": 0.063, "Si 3p": 0.33}}, "ground_state": {"method": "r²SCAN", "program": "our DFT code", "energy_above_hull_meV_per_atom": 2, "magnetic_order": "none"}, "notes_on_the_results": {"notes": ["Within 1.5 eV of the Fermi level the density of states, per eV and atom and averaged over about 0.1 eV, is highest (0.56) at −1.35 eV. It stays above half of that from −2.88 to −0.18 eV, which reaches beyond those 1.5 eV. Within 1.5 eV of the Fermi level it is lowest (0.17) at +0.80 eV."]}, "run_times": {"this_property": ["Our DFT code, r²SCAN single point with density of states, 2 runs (10 atoms, 256 k-points, 1,575-point k-mesh for the density of states): 14 s each on 16 vCPUs (AMD EPYC).", "Of these, the runs added for the analysis of the shells (methods run: r²SCAN) used 3.7 vCPU-minutes.", "Of these, the runs added for the analysis of the Fermi level (methods run: r²SCAN) used 3.7 vCPU-minutes.", "A calculation may also rest on runs that weren't added for it."]}}